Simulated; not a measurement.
{"formula": "Ba2BiFeS5", "space_group": "Pnma", "property": "sound speeds, the Debye temperature, and rough estimates of the thermal conductivity", "method": {"name": "Christoffel's equation for sound, starting from the crystal as relaxed in PBE", "program": "dft", "run_in": "PBE", "by_quantity": ["Debye temperature, longitudinal speed of sound, transverse speed of sound: PBE, from the elastic constants"], "in_general": "The elastic constants, from strained cells in the ground state's own method, give the speeds and the Debye temperature. Cahill's model gives the conductivity of a glass, and Slack's formula a rough one for the crystal, with no scattering calculated and the anharmonicity guessed from Poisson's ratio. In our test on 51 measured crystals, with r²SCAN's elastic constants, Slack's was typically off by a factor of 2.6, either way. The ground state's own program gives the stresses. Our own scripts fit the elastic constants to them, and apply the published formulas."}, "values": {"longitudinal_sound_speed_of_a_polycrystal_in_km/s": 3.35, "shear_sound_speed_of_a_polycrystal_in_km/s": 1.92, "Debye_mean_of_the_sound_speeds_in_km/s": 2.11, "highest_sound_speed_in_any_direction_in_km/s": 3.74, "lowest_sound_speed_in_any_direction_in_km/s": 1.47, "acoustic_impedance_of_a_polycrystal_in_MRayl": 15.8, "Debye_temperature_from_the_elastic_constants_in_K": 208, "least_lattice_thermal_conductivity_at_300_K_by_Cahill's_model_in_W/(m_K)": 0.43, "lattice_thermal_conductivity_at_300_K_by_Slack's_formula_in_W/(m_K)": 0.9}, "structure": {"cell": {"a": 12.216, "b": 8.896, "c": 9.044}, "sites": [["Ba", "8d", 0.1767, 0.0079, 0.1171], ["Bi", "4c", 0.4843, 0.25, 0.9703], ["Fe", "4c", 0.4041, 0.25, 0.3248], ["S", "4c", 0.0041, 0.25, 0.9725], ["S", "4c", 0.2258, 0.25, 0.3814], ["S", "4c", 0.2867, 0.25, 0.8725], ["S", "8d", 0.0562, 0.5447, 0.6825]], "relaxed_in": "PBE", "starting_structure": "a measured one from the Crystallography Open Database"}, "notes_on_the_results": {"notes": ["Sound, from the elastic constants by the DFT code's PBE: in a polycrystal 3.35 km/s lengthwise and 1.92 in shear, from a bulk modulus of 29.8 GPa, a shear modulus of 17.4 GPa and a density of 4.73 g/cm³. Its acoustic impedance is 15.8 MRayl.", "The three waves' speeds in km/s are 3.64, 1.85 and 1.82 along a; 3.59, 2.35 and 1.85 along b; 2.80, 2.35 and 1.82 along c. Over all directions they range from 1.47 to 3.74.", "Debye temperature: 208 K, from a mean speed of 2.11 km/s, which is over the single crystal's directions and weights the slowest waves most.", "Cahill's model gives 0.43 W/(m K) at 300 K for the conductivity that its lattice would have as a glass, which is roughly the least that it could have.", "Slack's formula gives 0.89 W/(m K) at 300 K, for 36 atoms in the primitive cell and a Grüneisen parameter of 1.53, which is only guessed from Poisson's ratio, 0.26. No scattering of phonons was calculated."]}, "run_times": {"this_calculation": ["PBE relaxation in a fixed cell for the elastic constants, 9 runs (72 atoms, 32 k-points, spin-polarised): from 3.5 min to 9.5 min (both of those: 5 steps) on 16 vCPUs, summing to 53 min.", "PBE single point for the elastic constants (72 atoms, 32 k-points, spin-polarised): 66 s on 16 vCPUs (Intel Xeon).", "Together these used 14 vCPU-hours."]}}